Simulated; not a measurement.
{"material": "Au(001) on NbB(111) (CrB structure)", "family": "metal films on borides", "design": {"metal": "Au(001)", "substrate": "NbB(111)"}, "interface": "Au(001) on NbB(111) (CrB structure)", "metal_structure": "fcc", "model": "A clean film on a clean face, at 0 K. It is strained to a common cell with at least six of its atoms to a layer, and never to a smaller one or a multiple of that, even where the two lattices match, so it usually meets the face at many different sites. The work of adhesion is the work to part them, or twice the metal's surface energy if that is less. The contact angle follows from it by the Young–Dupré equation.", "method": "r²SCAN+rVV10 with PAW at 450 eV, in the DFT code. The learned potential PET-MAD searched for the face's reconstruction and the film's placing, and DFT relaxed the lowest that it found, with the ceramic's lower half held and the film's outer layers rigid. There is no dipole correction. Each material's crystal and surface energy, and an insulator's band edges, were calculated once beforehand, and aren't among this design's timed runs.", "check_against_measurements": {"summary": "The work of adhesion was compared with published wetting, mostly read at second hand (Samsonov 1973, Passerone 2006 and 2007, and others). Nearly all is of liquid drops, whose works were divided by 0.78, the median ratio of the liquids' measured tensions to the calculated surface energies. On 18 pairs, changes were 1.21 J/m² off, against 1.36 for predicting none. All 18 were calculated to wet fully, though 13 were measured at over 90°, perhaps on oxidised faces. Each value is then twice the metal's surface energy, whatever the substrate. With one disputed pair, Cu on TiB₂, the method is no better than predicting no change. The height is unchecked. Those pairs are all on TiB₂, ZrB₂ and HfB₂, so the other borides are unchecked, as are films of Sb, Bi and compounds.", "properties": {"work of adhesion": {"bar": "missed, with an error in a change of 1.21 J/m² where at most 0.45 was allowed, and 55% of signs right where 80% were needed", "least_change_taken_as_resolved": "1.3 J/m²"}}}, "work_of_adhesion_J_per_m2": 2.79, "work_to_part_J_per_m2": 3.18, "work_to_part_before_sides_relax_J_per_m2": 3.36, "work_to_part_by_PET_MAD_J_per_m2": 2.81, "given_back_as_sides_relax_J_per_m2": {"film": 0.09, "ceramic": 0.08}, "contact_angle_degrees": 0, "metal_surface_energy_J_per_m2": 1.39, "ceramic_surface_energy_mean_of_both_faces_J_per_m2": 3.44, "first_layer_above_highest_ceramic_atom_angstrom": 1.96, "first_layer_to_nearest_ceramic_atom": {"Au–B": {"least_angstrom": 2.17, "mean_angstrom": 2.59, "film_atoms": 10, "film_atoms_near_the_least": 5, "near_means_within_angstrom": 0.35}, "Au–Nb": {"least_angstrom": 2.68, "mean_angstrom": 2.81, "film_atoms": 10, "film_atoms_near_the_least": 10, "near_means_within_angstrom": 0.35}}, "in_the_top_angstrom_of_a_cell_of_the_bare_face": "2 B and 2 Nb", "area_angstrom2": 82.4, "film_principal_strains": [0.0117, -0.0311], "angle_as_laid_between_film_shortest_in_plane_bond_and_face_shortest_repeat_degrees": 38.1, "k_mesh": [5, 2, 1], "crystals": ["NbB is indexed in Cmcm, with a = 3.293 Å, b = 8.729 Å, c = 3.163 Å, as DFT relaxed it. It started from the Crystallography Open Database's entry 1511254, which PET-MAD relaxed first."], "structure_relaxed_by_PET_MAD": {"cell_angstrom": [[-3.503, 4.416, 0.0], [-11.655, -8.831, 0.0], [0.0, 0.0, 26.66]], "elements": ["B", "B", "B", "B", "Nb", "Nb", "Nb", "Nb", "Nb", "Nb", "Nb", "Nb", "B", "B", "B", "B", "B", "B", "B", "B", "Nb", "Nb", "Nb", "Nb", "Nb", "Nb", "Nb", "Nb", "B", "B", "B", "B", "B", "B", "B", "B", "Nb", "Nb", "Nb", "Nb", "Nb", "Nb", "Nb", "Nb", "B", "B", "B", "B", "B", "B", "B", "B", "Nb", "Nb", "Nb", "Nb", "Nb", "Nb", "Nb", "Nb", "B", "B", "B", "B", "Au", "Au", "Au", "Au", "Au", "Au", "Au", "Au", "Au", "Au", "Au", "Au", "Au", "Au", "Au", "Au", "Au", "Au", "Au", "Au", "Au", "Au", "Au", "Au", "Au", "Au", "Au", "Au", "Au", "Au", "Au", "Au", "Au", "Au", "Au", "Au", "Au", "Au", "Au", "Au"], "positions_angstrom": [[-9.255, -0.478, 5.5], [-10.417, -4.894, 5.5], [-3.428, 3.938, 5.5], [-4.59, -0.478, 5.5], [-5.82, -2.523, 5.596], [-10.485, -2.523, 5.596], [-11.647, -6.939, 5.596], [-4.657, 1.892, 5.596], [-8.124, -4.263, 6.088], [-12.788, -4.263, 6.088], [-2.296, 0.152, 6.088], [-6.961, 0.152, 6.088], [-8.265, -1.874, 6.096], [-9.428, -6.29, 6.096], [-2.438, 2.542, 6.096], [-3.6, -1.874, 6.096], [-9.235, -2.763, 7.583], [-10.397, -7.179, 7.583], [-3.408, 1.652, 7.583], [-4.57, -2.763, 7.583], [-9.355, -0.367, 7.799], [-10.517, -4.783, 7.799], [-3.527, 4.048, 7.799], [-4.69, -0.367, 7.799], [-6.98, -2.128, 8.24], [-11.645, -2.128, 8.24], [-12.807, -6.543, 8.24], [-5.818, 2.288, 8.24], [-8.271, -4.148, 8.431], [-12.936, -4.148, 8.431], [-2.444, 0.267, 8.431], [-7.109, 0.267, 8.431], [-8.055, -0.635, 9.858], [-9.219, -5.044, 9.854], [-13.887, -5.042, 9.835], [-3.39, -0.634, 9.839], [-9.346, -2.656, 10.036], [-10.519, -7.06, 10.029], [-3.527, 1.764, 10.027], [-4.677, -2.661, 10.036], [-6.96, -4.427, 10.445], [-11.635, -4.416, 10.434], [-1.14, 0.002, 10.435], [-5.799, -0.007, 10.465], [-7.097, -2.02, 10.668], [-11.768, -2.01, 10.656], [-12.934, -6.424, 10.654], [-5.929, 2.393, 10.668], [-8.004, -2.926, 12.04], [-12.714, -2.918, 12.014], [-2.222, 1.507, 12.037], [-6.844, 1.488, 12.061], [-8.196, -0.558, 12.288], [-9.336, -4.952, 12.288], [-14.02, -4.929, 12.225], [-3.53, -0.535, 12.225], [-5.78, -2.284, 12.638], [-10.502, -2.335, 12.637], [-11.686, -6.692, 12.654], [-4.647, 2.195, 12.675], [-7.028, -4.31, 12.726], [-11.739, -4.323, 12.693], [-1.249, 0.145, 12.7], [-5.876, 0.129, 12.796], [-22.588, -9.476, 14.8], [-20.289, -7.765, 15.011], [-17.999, -6.072, 14.848], [-15.496, -4.401, 14.704], [-24.65, -11.578, 14.409], [-24.157, -7.186, 14.874], [-22.021, -5.444, 14.825], [-19.714, -3.904, 14.82], [-17.354, -2.23, 14.59], [-26.202, -9.198, 14.731], [-24.571, -9.382, 16.99], [-22.29, -7.543, 17.043], [-19.914, -5.754, 17.034], [-17.522, -4.018, 16.947], [-15.194, -2.319, 16.789], [-22.869, -11.589, 16.884], [-20.545, -9.765, 17.055], [-18.157, -7.972, 17.053], [-15.782, -6.252, 16.919], [-13.456, -4.533, 16.835], [-22.542, -9.544, 19.11], [-20.211, -7.777, 19.11], [-17.88, -6.011, 19.11], [-15.549, -4.245, 19.11], [-24.872, -11.31, 19.11], [-24.293, -7.336, 19.11], [-21.962, -5.57, 19.11], [-19.631, -3.803, 19.11], [-17.3, -2.037, 19.11], [-26.624, -9.102, 19.11], [-24.583, -9.323, 21.16], [-22.252, -7.556, 21.16], [-19.921, -5.79, 21.16], [-17.59, -4.024, 21.16], [-15.259, -2.258, 21.16], [-22.831, -11.53, 21.16], [-20.5, -9.764, 21.16], [-18.17, -7.998, 21.16], [-15.839, -6.232, 21.16], [-13.508, -4.466, 21.16]]}, "structure_relaxed_by_DFT": {"cell_angstrom": [[-3.503, 4.416, 0.0], [-11.655, -8.831, 0.0], [0.0, 0.0, 26.66]], "elements": ["B", "B", "B", "B", "Nb", "Nb", "Nb", "Nb", "Nb", "Nb", "Nb", "Nb", "B", "B", "B", "B", "B", "B", "B", "B", "Nb", "Nb", "Nb", "Nb", "Nb", "Nb", "Nb", "Nb", "B", "B", "B", "B", "B", "B", "B", "B", "Nb", "Nb", "Nb", "Nb", "Nb", "Nb", "Nb", "Nb", "B", "B", "B", "B", "B", "B", "B", "B", "Nb", "Nb", "Nb", "Nb", "Nb", "Nb", "Nb", "Nb", "B", "B", "B", "B", "Au", "Au", "Au", "Au", "Au", "Au", "Au", "Au", "Au", "Au", "Au", "Au", "Au", "Au", "Au", "Au", "Au", "Au", "Au", "Au", "Au", "Au", "Au", "Au", "Au", "Au", "Au", "Au", "Au", "Au", "Au", "Au", "Au", "Au", "Au", "Au", "Au", "Au", "Au", "Au"], "positions_angstrom": [[-9.255, -0.478, 5.5], [-10.417, -4.894, 5.5], [-3.428, 3.938, 5.5], [-4.59, -0.478, 5.5], [-5.82, -2.523, 5.596], [-10.485, -2.523, 5.596], [-11.647, -6.939, 5.596], [-4.657, 1.892, 5.596], [-8.124, -4.263, 6.088], [-12.788, -4.263, 6.088], [-2.296, 0.152, 6.088], [-6.961, 0.152, 6.088], [-8.265, -1.874, 6.096], [-9.428, -6.29, 6.096], [-2.438, 2.542, 6.096], [-3.6, -1.874, 6.096], [-9.235, -2.763, 7.583], [-10.397, -7.179, 7.583], [-3.408, 1.652, 7.583], [-4.57, -2.763, 7.583], [-9.355, -0.367, 7.799], [-10.517, -4.783, 7.799], [-3.527, 4.048, 7.799], [-4.69, -0.367, 7.799], [-6.98, -2.128, 8.24], [-11.645, -2.128, 8.24], [-12.807, -6.543, 8.24], [-5.818, 2.288, 8.24], [-8.271, -4.148, 8.431], [-12.936, -4.148, 8.431], [-2.444, 0.267, 8.431], [-7.109, 0.267, 8.431], [-8.058, -0.623, 9.833], [-9.223, -5.035, 9.836], [-13.886, -5.032, 9.814], [-3.391, -0.62, 9.812], [-9.354, -2.647, 10.016], [-10.526, -7.05, 10.012], [-3.533, 1.78, 10.005], [-4.684, -2.646, 10.011], [-6.97, -4.404, 10.436], [-11.641, -4.398, 10.425], [-1.145, 0.026, 10.422], [-5.812, 0.021, 10.452], [-7.102, -2.0, 10.646], [-11.778, -1.993, 10.635], [-12.939, -6.406, 10.639], [-5.936, 2.415, 10.644], [-8.02, -2.895, 12.02], [-12.731, -2.895, 12.014], [-2.242, 1.532, 12.032], [-6.868, 1.52, 12.046], [-8.197, -0.51, 12.235], [-9.347, -4.92, 12.251], [-14.034, -4.899, 12.188], [-3.529, -0.496, 12.181], [-5.8, -2.249, 12.632], [-10.526, -2.297, 12.625], [-11.698, -6.66, 12.652], [-4.661, 2.224, 12.647], [-7.052, -4.276, 12.723], [-11.768, -4.289, 12.679], [-1.278, 0.178, 12.698], [-5.895, 0.172, 12.795], [-22.568, -9.438, 14.784], [-20.299, -7.773, 14.98], [-18.01, -6.07, 14.826], [-15.534, -4.363, 14.688], [-24.694, -11.456, 14.486], [-24.209, -7.21, 14.856], [-22.07, -5.488, 14.844], [-19.76, -3.922, 14.765], [-17.403, -2.21, 14.56], [-26.307, -9.144, 14.715], [-24.584, -9.375, 16.902], [-22.287, -7.535, 16.973], [-19.925, -5.764, 16.942], [-17.55, -4.012, 16.857], [-15.222, -2.31, 16.698], [-22.878, -11.58, 16.824], [-20.548, -9.769, 16.979], [-18.16, -7.968, 16.969], [-15.803, -6.25, 16.827], [-13.476, -4.528, 16.744], [-22.544, -9.541, 18.974], [-20.213, -7.775, 18.974], [-17.882, -6.009, 18.974], [-15.552, -4.242, 18.974], [-24.875, -11.307, 18.974], [-24.296, -7.333, 18.974], [-21.965, -5.567, 18.974], [-19.634, -3.801, 18.974], [-17.303, -2.035, 18.974], [-26.627, -9.1, 18.974], [-24.586, -9.32, 21.024], [-22.255, -7.554, 21.024], [-19.924, -5.788, 21.024], [-17.593, -4.022, 21.024], [-15.262, -2.255, 21.024], [-22.834, -11.528, 21.024], [-20.503, -9.762, 21.024], [-18.172, -7.996, 21.024], [-15.841, -6.229, 21.024], [-13.51, -4.463, 21.024]]}, "work_of_adhesion_is_capped": "The calculated work to part is larger than the metal's own work of cohesion, so the work of adhesion is the latter. The work to part is the interface's, and a margin of under about 0.1 J/m² doesn't settle which would break first.", "run_times": ["search of a film's placings with PET-MAD (104 atoms): 77 s on 16 vCPUs (AMD EPYC).", "r²SCAN+rVV10 relaxation of a slab, 5 runs (40 to 104 atoms): 78 to 728 s each on 16 vCPUs (Intel Xeon)."]}